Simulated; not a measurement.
{"formula": "Cu2CdSiS4", "space_group": "I-42m", "property": "effective masses", "method": {"name": "r²SCAN without spin–orbit coupling or phonons, as the bare bands' conductivity masses, averaged over each edge's carriers at 300 K", "program": "The DFT code and BoltzTraP2 26.3.1", "known_error": "In our tests against HSE06 with spin–orbit coupling, r²SCAN's mean masses were 8% off for the electrons of 12 semiconductors and 13% off for the holes of nine, which were mostly too light."}, "notes": ["A carrier's mass is the harmonic mean over directions.", "The distance to the next band is the least at one k-point, among the states within 0.1 eV of the edge.", "Spin–orbit coupling splits a degenerate valence top, and can make the holes' density-of-states mass lighter.", "The remaining notes are on the crystal's structure and ground state.", "r²SCAN puts Cu's and Ag's filled d levels too high, so such a compound's gap is typically 0.6 to 1.1 eV too narrow, and can close."], "structure": {"cell": {"a": 5.457, "c": 10.252}, "sites": [["Cu", "4d", 0, 0.5, 0.25], ["Cd", "2a", 0, 0, 0], ["Si", "2b", 0, 0, 0.5], ["S", "8i", 0.2186, 0.2186, 0.3705]], "relaxed_in": "r²SCAN", "starting_structure": "a calculated one from the Alexandria database"}, "values": {"electron_mass_mₑ": 0.23, "electron_masses_by_direction_mₑ": {"in the ab plane": 0.22, "along c": 0.26}, "electron_density_of_states_mass_mₑ": 0.22, "effective_density_of_conduction_states_at_300_K_per_cm3": 2.6e+18, "conduction_bottom_at": "Γ", "distance_to_the_next_conduction_band_eV": 0.78, "hole_mass_mₑ": 1.2, "hole_masses_by_direction_mₑ": {"in the ab plane": 1.1, "along c": 1.2}, "hole_density_of_states_mass_mₑ": 2.2, "effective_density_of_valence_states_at_300_K_per_cm3": 8.2e+19, "valence_top_at": "Γ", "distance_to_the_next_valence_band_eV": 0.0}, "ground_state": {"method": "r²SCAN", "program": "dft", "energy_above_hull_meV_per_atom": 0, "magnetic_order": "none"}, "notes_on_the_results": {"notes": ["Two bands meet at the valence top."]}, "run_times": {"this_property": ["r²SCAN single point with band energies, 2 runs (8 atoms, 75 k-points, bands at 46 k-points): 11 s each on 4 vCPUs (AMD EPYC).", "r²SCAN single point with band energies, 4 runs (8 atoms, 75 k-points): from 6 s (bands at 320 k-points) to 12 s (bands at 250 k-points) on 16 vCPUs (AMD EPYC), summing to 36 s.", "BoltzTraP2, band interpolation and Boltzmann transport (8 atoms, 4 bands, 553 irreducible k-points): 28 s on 4 vCPUs (AMD EPYC).", "Together these used 13 vCPU-minutes."]}}